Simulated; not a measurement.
{"material": "amorphous Sb₃₄Se₃₇S₂₉", "nominal_atomic_percent": {"S": 29.0, "Sb": 34.0, "Se": 37.0}, "how_its_cells_were_made": "A learned potential (a NEP) cooled 6 melts of about 100 atoms (starting temperature 1200 K) at 0.7 to 2.1 K/ps, under 0.3 GPa, and another, PET-MAD, annealed them. VASP, in r²SCAN+rVV10 without spin, then relaxed each glass's atoms and volume at 0 K. The melts were cooled under a load, which was chosen to bring six trial glasses near their measured densities. So fast a quench leaves more disorder than a real glass has, and the composition may really crystallise or unmix.", "cell": "Number 6 of 6. One cell's values scatter about the glass's.", "atoms_in_the_cell": {"S": 29, "Sb": 34, "Se": 37}, "structure": {"method": "A learned potential's quench, last relaxed in r²SCAN+rVV10 by our DFT code.", "cubic_cell_side_angstrom": 14.228, "positions_angstrom": {"S": [[7.88, 9.27, 4.4], [0.24, 4.98, 13.53], [11.15, 6.05, 6.63], [6.02, 9.98, 4.69], [6.09, 1.75, 7.04], [2.48, 13.33, 11.84], [13.08, 12.3, 6.42], [8.07, 6.25, 2.09], [4.48, 1.39, 13.34], [5.92, 8.0, 13.95], [1.3, 4.1, 10.29], [13.36, 8.81, 12.51], [8.93, 9.83, 0.83], [6.52, 13.45, 9.38], [13.3, 8.53, 6.59], [0.79, 0.36, 8.65], [13.74, 5.46, 3.5], [11.37, 1.13, 1.96], [2.83, 2.16, 6.47], [4.92, 7.09, 3.17], [4.6, 10.43, 8.68], [13.19, 6.65, 10.21], [13.04, 12.42, 12.16], [8.2, 10.64, 7.68], [5.52, 10.88, 2.98], [4.4, 5.58, 6.09], [3.64, 4.96, 12.43], [10.89, 4.58, 1.01], [9.87, 7.59, 7.06]], "Sb": [[8.99, 11.55, 9.85], [5.23, 2.57, 1.19], [13.52, 4.64, 8.91], [0.99, 0.54, 6.24], [11.52, 10.39, 12.46], [8.6, 2.44, 3.29], [4.99, 8.13, 7.67], [6.91, 6.0, 4.31], [5.32, 11.43, 11.36], [6.73, 2.84, 10.1], [12.05, 6.7, 13.27], [7.03, 13.54, 2.15], [1.17, 11.27, 12.01], [3.71, 9.57, 0.36], [9.7, 6.6, 10.25], [11.17, 9.71, 6.5], [11.23, 1.07, 5.93], [4.06, 0.75, 8.11], [4.36, 5.87, 0.54], [3.37, 13.57, 14.18], [7.13, 8.52, 1.81], [0.59, 10.49, 6.47], [11.99, 13.92, 0.02], [3.08, 4.82, 8.23], [12.8, 2.91, 0.96], [1.14, 6.25, 11.59], [2.13, 3.22, 13.36], [6.12, 11.92, 7.42], [9.86, 11.17, 2.71], [11.43, 6.2, 2.82], [2.21, 12.26, 3.33], [13.22, 12.81, 8.86], [9.36, 3.1, 12.71], [2.84, 6.75, 4.65]], "Se": [[13.78, 3.31, 3.88], [12.4, 1.93, 12.78], [4.16, 2.28, 10.18], [8.2, 0.13, 4.37], [9.29, 0.68, 11.54], [11.29, 9.38, 3.89], [7.52, 10.07, 11.45], [3.12, 8.96, 5.97], [0.89, 5.54, 6.98], [10.08, 3.98, 10.37], [7.86, 1.48, 0.91], [2.68, 3.66, 1.66], [0.37, 14.16, 3.08], [0.37, 0.29, 0.77], [10.12, 4.72, 5.17], [5.61, 12.15, 13.91], [11.08, 10.01, 9.84], [4.75, 0.47, 2.72], [3.46, 7.15, 9.46], [12.41, 7.98, 1.26], [12.05, 11.65, 1.38], [11.21, 0.48, 8.39], [6.74, 5.03, 8.6], [3.61, 9.49, 11.96], [2.68, 12.62, 5.9], [9.32, 2.87, 6.44], [6.86, 3.91, 12.43], [9.61, 7.47, 12.71], [7.05, 6.78, 10.13], [6.27, 3.49, 4.0], [7.71, 0.39, 7.83], [1.28, 10.87, 0.36], [9.57, 13.33, 13.21], [0.66, 10.25, 3.83], [2.29, 7.41, 0.68], [0.95, 10.66, 9.06], [13.14, 2.88, 6.17]]}}, "density": {"method": "The volume that VASP's r²SCAN+rVV10 gave after the learned potential's quench.", "known_error": "It was about 4% under the measured density in 32 chalcogenide glasses and films.", "g_per_cm3": 4.61}, "thermal_conductivity": {"method": "Calculated by the harmonic theory of Allen and Feldman, in r²SCAN+rVV10 without spin, by our plane-wave PAW DFT code. That relaxed the cell's atoms again at its volume, to 0.003 eV/Å, and found its force constants by perturbation theory, at 300 eV and Γ. They were interpolated to 4×4×4 wavevectors. The long-ranged forces of the Born charges are left out in this cell, where the filled and empty levels at that k-point, which may be a defect's, lie within 0.5 eV, and the levels there are smeared by 0.05 eV. A mode's diffusivity sums its couplings to the others by the heat flux, and we gave that sum's delta function a Gaussian's standard deviation of 0.39 meV, which is four spacings of the lower half of the modes. The modes have Bose–Einstein statistics, and the structure is frozen at every temperature. Anharmonicity, the long free paths of sound waves, any electrons' heat and a film's interfaces are left out.", "known_error": "It usually reads low, and it failed its check on changes. For about 35 chalcogenide glasses and films at room temperature, it gave a median of about 0.75 of the measured value, and 0.6 to 1.15 for eight in ten. Most bulk selenides read about 0.7, as did Ge₂Sb₂Te₅, the best-measured film, while one laboratory's films and two Te-rich glasses mostly read high. It followed the changes among bulk Ge–Ga–Se glasses, but among like tellurides it did worse than assuming none. Other temperatures are unchecked, and many such glasses soften or crystallise below 600 K.", "at_300_k_w_per_m_k": 0.169, "along_x_y_and_z_at_300_k_w_per_m_k": [0.182, 0.168, 0.157], "by_temperature_w_per_m_k": {"100 K": 0.151, "150 K": 0.161, "200 K": 0.166, "250 K": 0.168, "300 K": 0.169, "400 K": 0.171, "500 K": 0.171, "600 K": 0.172}}, "notes_on_the_results": {"remarks": ["1 of the 6 melts showed Bragg peaks at first, and ended amorphous only when cooled again, faster."]}, "run_times": ["r²SCAN+rVV10 relaxation, perturbation theory and Allen–Feldman sums in our DFT code (100 atoms): 843 s on 16 vCPUs (AMD EPYC)."]}